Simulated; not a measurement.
{"formula": "C3H19NNa2O12P2", "space_group": "P-1", "property": "band gap under pressure", "method": {"name": "r²SCAN+rVV10, from cells of slightly less and more volume with the shape and atoms relaxed, at 0 K", "program": "dft", "known_error": "In our tests of r²SCAN on nine mostly stiff crystals without moments, the gap's dE/d ln V was on average 1.0 eV from the measured one and its dE/dP 7 meV per GPa, though a soft crystal's error per GPa can be many times that."}, "notes": ["Its molecules, chains or layers are only weakly bound to one another, so the modulus, and any slope per GPa, is rough.", "The remaining notes are on the crystal's structure and ground state.", "The gap in r²SCAN+rVV10 is typically 20 to 30% too narrow, by our tests."], "values": {"gap_slope_with_pressure_meV_per_GPa": 137, "gap_slope_with_log_volume_eV": -4.97, "least_direct_gap_slope_with_log_volume_eV": -5.05, "hydrostatic_bulk_modulus_GPa": 36.3}, "structure": {"cell": {"a": 5.867, "b": 10.768, "c": 11.073, "alpha": 113.9, "beta": 93.5, "gamma": 91.96}, "sites": [["Na", "2i", 0.0993, 0.3347, 0.1264], ["Na", "2i", 0.3131, 0.1493, 0.8465], ["C", "2i", 0.2273, 0.7599, 0.5393], ["C", "2i", 0.2357, 0.6436, 0.5842], ["C", "2i", 0.4239, 0.6589, 0.692], ["P", "2i", 0.3986, 0.5067, 0.7324], ["P", "2i", 0.4167, 0.8157, 0.8442], ["O", "2i", 0.0758, 0.9777, 0.1468], ["O", "2i", 0.0824, 0.3268, 0.9041], ["O", "2i", 0.1751, 0.8351, 0.8875], ["O", "2i", 0.2212, 0.535, 0.8335], ["O", "2i", 0.2244, 0.9488, 0.3756], ["O", "2i", 0.3222, 0.3818, 0.6028], ["O", "2i", 0.3426, 0.1368, 0.6279], ["O", "2i", 0.3503, 0.3317, 0.3486], ["O", "2i", 0.3636, 0.5119, 0.2159], ["O", "2i", 0.378, 0.6849, 0.1004], ["O", "2i", 0.3931, 0.1854, 0.0603], ["O", "2i", 0.4758, 0.9343, 0.7956], ["N", "2i", 0.1202, 0.7069, 0.4012], ["H", "2i", -0.0118, 0.0518, 0.1389], ["H", "2i", 0.0464, 0.3343, 0.6042], ["H", "2i", 0.0857, 0.6812, 0.1078], ["H", "2i", 0.0694, 0.6273, 0.617], ["H", "2i", 0.1137, 0.9211, 0.056], ["H", "2i", 0.1141, 0.7861, 0.3714], ["H", "2i", 0.1315, 0.4044, 0.8847], ["H", "2i", 0.1262, 0.8415, 0.6012], ["H", "2i", 0.1657, 0.9575, 0.2952], ["H", "2i", 0.2149, 0.6315, 0.3356], ["H", "2i", 0.2628, 0.5506, 0.4978], ["H", "2i", 0.2781, 0.0744, 0.5391], ["H", "2i", 0.3478, 0.2272, 0.6252], ["H", "2i", 0.3812, 0.9186, 0.3615], ["H", "2i", 0.3576, 0.351, 0.4441], ["H", "2i", 0.358, 0.6359, 0.0037], ["H", "2i", 0.3977, 0.8037, 0.5403], ["H", "2i", 0.3866, 0.6134, 0.1348], ["H", "2i", 0.3562, 0.0447, 0.1918]], "relaxed_in": "r²SCAN+rVV10", "starting_structure": "a measured one from the Crystallography Open Database"}, "ground_state": {"method": "r²SCAN+rVV10", "program": "dft", "energy_above_hull_meV_per_atom": 73, "band_gap_eV": 5.07, "magnetic_order": "none"}, "notes_on_the_results": {"notes": ["With 2% less and more volume (steps of 0.02 in ln V), and the shape and atoms relaxed, the pressure changes by +0.77 and −0.68 GPa, which is a bulk modulus of 36.3 GPa. Each 1% of volume changes a by 0.36%, b by 0.31% and c by 0.29%, and the angles too.", "The r²SCAN+rVV10 gap changes by +101 meV when squeezed and by −98 meV when stretched, so dE/d ln V is −4.97 eV and dE/dP is 137.2 meV per GPa.", "The least direct gap changes by +102 meV when squeezed and by −100 meV when stretched, so its dE/d ln V is −5.05 eV and its dE/dP is 139.2 meV per GPa."]}, "run_times": {"this_property": ["r²SCAN+rVV10 relaxation in a fixed cell, 11 runs (78 atoms, 72 k-points): from 69 s (5 steps) to 3.4 min (9 steps) on 16 vCPUs, summing to 24 min.", "r²SCAN+rVV10 single point with band energies, 3 runs (78 atoms, 16 k-points, bands at 50 k-points): 34 to 49 s each on 16 vCPUs (Intel Xeon), summing to 2.0 min.", "Together these used 7.0 vCPU-hours."]}}